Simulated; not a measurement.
{"formula": "Nb2Te", "space_group": "P4/nmm", "property": "phonon-limited electrical resistivity", "method": {"name": "Harmonic phonons and their coupling to the electrons by linear response in r²SCAN, without spin–orbit coupling, and then the Boltzmann equation, whose result our own script scales to the converged plasma energy", "program": "dft", "known_error": "In our tests it gave 0.35 to 1.6 times the measured resistivities of 37 compounds, and typically 0.85 times."}, "notes": ["The mesh of phonons stands for a supercell 14 Å wide. The electrons' smearing of 0.4 eV, with which the phonons were calculated, can hide a weak charge-density wave. For the sums over the Fermi surface, the phonons and their coupling were interpolated onto a much denser mesh.", "The resistivity that is given without an axis is the inverse of the conductivity's mean over directions, the mean free path is a mean too, and the plasma energy a root mean square.", "In our tests on 20 superconductors, λ in r²SCAN was typically 1.5 times the value inferred from experiment."], "caution": "Some of these results are doubtful; see the notes after them.", "values": {"resistivity_300K_microohm_cm": 180, "resistivity_by_axis_300K_microohm_cm": {"a": 130, "c": 540}, "resistivity_rise_300K_percent_per_K": 0.35, "resistivity_77K_microohm_cm": 32, "resistivity_of_8nm_wire_along_best_of_three_axes_300K_microohm_cm": 160, "current_weighted_mean_free_path_300K_nm": 2.3, "drude_lifetime_300K_fs": 5.0, "electronic_thermal_conductivity_by_wiedemann_franz_300K_W_per_m_K": 4.1, "plasma_energy_eV": 2.3, "plasma_energy_by_axis_eV": {"a": 2.7, "c": 1.5}, "root_mean_square_fermi_speed_1e6_m_per_s": 0.22, "states_of_both_spins_at_fermi_level_per_eV_per_atom": 0.93, "electron_phonon_coupling_lambda": 1.07, "transport_electron_phonon_coupling": 1.14, "phonon_energy_below_which_half_of_the_transport_coupling_lies_meV": 12, "phonon_energy_below_which_half_of_the_resistivity_at_77K_lies_meV": 10}, "structure": {"origin_choice": 2, "cell": {"a": 3.48, "c": 10.699}, "sites": [["Nb", "2c", 0.25, 0.25, 0.0704], ["Nb", "2c", 0.25, 0.25, 0.7825], ["Te", "2c", 0.25, 0.25, 0.3528]], "relaxed_in": "r²SCAN+rVV10", "starting_structure": "a calculated one, made by putting other elements into a structure from the Materials Project or the Crystallography Open Database and relaxing it with the learned potential PET-OMat"}, "ground_state": {"method": "r²SCAN+rVV10", "program": "dft", "energy_above_hull_meV_per_atom": 3, "magnetic_order": "none"}, "notes_on_the_results": {"notes": ["The values aren't for the structure given, but for the one to which it relaxes again in r²SCAN without dispersion forces, where its volume is 2.9% larger and its cell's proportions change by 2%.", "The density of states is averaged over much less than 0.1 eV, and a mean over that range differs from it.", "In μΩ cm, the resistivity is 1207 times the transport coupling, λ_tr, over the square of the plasma energy in eV, times 0.97 for how fully 300 K excites the phonons, and times 0.72 for the rest: the current favours the states that scatter least, and the bands change within kT of the Fermi level. The rise with temperature and the value at 77 K are by Ziman's formula, which at 77 K lay 10 to 80% above the full Boltzmann equation in our tests.", "The mean free path is so short that a real crystal's resistivity would begin to saturate, below the value given. The wire is a square one along a, the best of three directions at right angles, whose walls scatter every electron diffusely. Wires in other directions may differ: in our two tests on cubic metals, they gave up to 7% more in NiAl, and about twice as much in ReO₃.", "The mean free path isn't scaled to the converged plasma energy, and its convergence with the mesh for the Fermi surface wasn't checked. With an eighth of the points on the mesh for the Fermi surface, the resistivity comes out 6% lower, and changes by up to 6% along single directions, and the wire's differs by 4%. That is usually mostly the coarser mesh's own error, and no error bar. The full mesh's density of states is within 3% of the converged one. The phonons' own mesh wasn't refined. At q = (0, 0, 0.5), q = (0.5, 0, 0.5) and q = (0.5, 0.5, 0.5) in the reciprocal axes of the cell that is given, where a distortion would double the primitive cell, the phonons are merely interpolated, so an instability there could be missed.", "The Fermi level lies on a narrow peak, where the density of states is 40% above its mean over about 0.2 eV either way. The smeared phonons don't feel that peak, and scattering would wash it out, so λ may be too high."]}, "run_times": {"this_property": ["r²SCAN single point (6 atoms, 100 k-points): 4 s on 4 vCPUs (AMD EPYC).", "r²SCAN relaxation (6 atoms, 288 k-points, 6 steps): 14 s on 4 vCPUs (AMD EPYC).", "r²SCAN relaxation (6 atoms, 726 k-points, 5 steps): 8 s on 16 vCPUs (AMD EPYC).", "r²SCAN DFPT electron–phonon coupling with its ground state, Boltzmann resistivity and Eliashberg equations (6 atoms, 128 k-points, 16-point q-mesh, 3,456-point fine k- and q-mesh): 21 min on 16 vCPUs (AMD EPYC).", "Together these used 5.5 vCPU-hours."]}}